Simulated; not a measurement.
{"formula": "Tl3Cu2F7", "space_group": "I4/mmm", "property": "Bader charges", "method": {"name": "r²SCAN+U (U = 3 eV on Cu), with Bader's analysis of the density", "program": "our DFT code", "known_error": "In our tests on over 100 crystals, our DFT code's and VASP's mean charges of an element differed by 0.01 e in the median, and by about 0.3 e at most, in perchlorates, where our DFT code's match a calculation with all the electrons."}, "notes": ["A Bader charge is not an oxidation state: in a salt it's usually smaller, and in an alloy it also counts how the atoms share the space.", "Our own script averages the atoms' charges, and gives any maximum of the density on a bond between two like atoms of a non-metal or metalloid to those atoms.", "The values leave out spin–orbit coupling.", "The remaining notes are on the crystal's structure and ground state.", "In our tests on five chlorides and bromides, the gap in r²SCAN with a U was up to 1.5 eV too narrow. We have tested no fluoride, whose gap may be several eV too narrow.", "r²SCAN+U can choose the wrong magnetic order, or give one to a crystal that really has none.", "Where Cu is beyond divalent, the gap and the moments can be false: r²SCAN with a U gave both to LaCuO₃, whose films are paramagnetic metals (Wang et al., arXiv:2504.07369, 2025)."], "values": {"mean_charges_e": {"Tl": 0.88, "Cu": 1.44, "F": -0.79}, "mean_basin_volumes_Å3": {"Tl": 27.0, "Cu": 8.6, "F": 12.9}}, "structure": {"cell": {"a": 4.207, "c": 21.294}, "sites": [["Tl", "2a", 0, 0, 0], ["Tl", "4e", 0, 0, 0.1815], ["Cu", "4e", 0, 0, 0.4085], ["F", "2b", 0, 0, 0.5], ["F", "4e", 0, 0, 0.3207], ["F", "8g", 0, 0.5, 0.0926]], "relaxed_in": "r²SCAN+U (U = 3 eV on Cu)", "starting_structure": "a calculated one from the Alexandria database"}, "ground_state": {"method": "r²SCAN+U", "program": "our DFT code", "energy_above_hull_meV_per_atom": 18, "magnetic_order": "antiferromagnetic"}, "run_times": {"this_property": ["Our DFT code, r²SCAN+U single point with Bader charges (24 atoms, 100 k-points, spin-polarised): 69 s on 16 vCPUs (Intel Xeon)."]}}